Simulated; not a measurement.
{"formula": "Cu2GeS3", "space_group": "Imm2", "property": "point defect", "of": {"defect": "F on S's site", "site": ["S", "2b", 0, 0.5, 0.2591]}, "method": {"name": "r²SCAN supercell at one k-point, searched from several starting structures in PBEsol, corrected for its size, and set against HSE06's band edges", "program": "VASP 6.6.1, with our DFT code for the band edges and the permittivity, and pydefect 0.10.1 for the correction", "known_error": "Twenty donors' levels were 0.15 eV from measured ones on average, but the seven deeper than 0.1 eV were 0.4 off and the worst 1.4; formation energies were 0.5 eV off for Schottky and Frenkel pairs, nearly all in halides, and a like calculation of neutral oxygen vacancies was 0.8 eV off; those tests had no host whose gap r²SCAN closes."}, "notes": ["F₂ is taken as no richer than at 1000 K and 1 bar, and all else is at 0 K.", "The remaining notes are on the crystal's structure and ground state.", "r²SCAN puts Cu's and Ag's filled d levels too high, so such a compound's gap is typically 0.6 to 1.1 eV too narrow, and can close."], "caution": "Some of these results are doubtful; see the notes after them.", "values": {"host_band_gap_eV": 0.65, "stable_charges": null, "transition_levels": [{"charges": "0/-1", "above_valence_band_eV": null, "below_conduction_band_eV": null}], "formation_energy_with_fermi_level_at_valence_band_top_eV": {"0": null, "-1": 1.62}, "formation_energy_with_fermi_level_in_mid_gap_eV": null, "growth_for_these_energies": {"favours_the_defect": "most", "chemical_potentials_from_elements_at_0_K_eV": {"F": -3.28, "S": -0.6}, "in_equilibrium_with": ["the phases into which the crystal would decompose, in its place", "elemental Ge", "solid GeS₂ from the Materials Project", "solid Ge₅F₁₂ from the Materials Project"]}}, "structure": {"cell": {"a": 3.748, "b": 11.105, "c": 5.277}, "sites": [["Cu", "4d", 0, 0.3334, 0], ["Ge", "2a", 0, 0, 0.0304], ["S", "2b", 0, 0.5, 0.2591], ["S", "4d", 0, 0.1678, 0.2562]], "relaxed_in": "r²SCAN", "starting_structure": "a calculated one from the Materials Project"}, "ground_state": {"method": "r²SCAN", "program": "our DFT code", "energy_above_hull_meV_per_atom": 11, "magnetic_order": "none"}, "notes_on_the_results": {"notes": ["Charges from +1 to −1 were calculated, in a supercell of 54 atoms whose images lie 11.1 Å apart. There, at one mean-value k-point, away from Γ, VASP relaxed eleven defect structures with PBEsol, and then, with r²SCAN, the best at each charge that the defect held. A relaxation stops, often at its first step in the second functional, once it is predicted to gain under 4 meV more in the first or 8 meV in the second, and that gain is counted. One that runs out of steps may have up to 50 meV left. The size correction (after Kumagai and Oba) uses a static permittivity of 9.1 to 12.6 by axis, from our DFT code's perturbation theory with r²SCAN. That functional gives this crystal next to no gap, so the permittivity is a rough one, from a coarse k-mesh that avoids the points of high symmetry, and with the response to a field in HSE06. Of two sites it is on the one that is lowest at a charge of +1, by 0.46 eV in PBEsol. Its other charges were started only there, and on another site its levels may differ.", "Aligned by the mean electrostatic potential, HSE06's valence-band top lies 0.62 eV below r²SCAN's, and its conduction-band bottom 0.04 eV above r²SCAN's, whose bands overlap by 0.02 eV with the supercell's settings. Since its bands meet or nearly do, r²SCAN's edges needn't be the same states as HSE06's, so whatever rests on them is rough. Unless it is said below, a deep level stays put while those edges move, so its depth changes by that edge's shift.", "At a charge of −1, it has 1 Ge at 1.79 Å, where S had 2 Cu at 2.30 Å and 2 Ge at 2.36 Å (of which 2 Cu are now 2.95 to 2.99 Å away and 1 Ge is now 2.80 Å away), and lies 1.0 Å off the site.", "These energies put the crystal 11 meV per atom above its competing phases of other formulas, which is within the functional's error, so it is taken as level with them, which narrows the chemical potentials' range or fixes them.", "By a count of its electrons it could be a donor, but no run at a positive charge gave a state that is counted. r²SCAN's valence band lies above HSE06's, and may cover a donor level. So any level near that band may be wrong, and a positive charge may be stable. The hole at a charge of 0 may then be deep, so that charge's energy and levels aren't settled. That charge may be the lowest in mid-gap, so the energy there isn't settled.", "These numbers aren't settled, and are only for information. The charges that came out stable are 0 and −1. With the Fermi level at the valence-band top, the formation energy came out at 1.58 eV at a charge of 0. Counted from the valence-band top, the runs put the level (0/−1) at 0.04 eV. In mid-gap the formation energy came out at 1.29 eV.", "With so narrow a gap in r²SCAN the bands are far from parabolic, so the band mass is rough, and so is a shallow level's depth. Only the nearest neighbours are listed, so longer bonds may be left out.", "Another form of this crystal is 2 meV per atom lower, so this one may be unstable to a distortion that this supercell can't hold."]}, "run_times": {"this_property": ["Our DFT code, r²SCAN single point (6 atoms, 72 k-points): 6 s on 4 vCPUs (AMD EPYC).", "Our DFT code, HSE06 single point with band energies, 2 runs (6 atoms, 135 k-points): 45 s (bands at 2 k-points) and 61 s (bands at 4 k-points) on 16 vCPUs (AMD EPYC).", "Our DFT code, HSE06 single point (6 atoms, 135 k-points): 24 s on 16 vCPUs (AMD EPYC).", "Our DFT code, r²SCAN single point with band energies (6 atoms, 243 k-points, bands at 4 k-points): 8 s on 4 vCPUs (AMD EPYC).", "Our DFT code, r²SCAN DFPT permittivity and Born charges with their ground state, stopped by an error (6 atoms, 72 k-points): 63 s on 16 vCPUs (AMD EPYC).", "Our DFT code, HSE06 DFPT permittivity and Born charges with their ground state (6 atoms, 72 k-points): 11 min on 16 vCPUs (AMD EPYC).", "Our DFT code, r²SCAN DFPT Γ-point phonons with their ground state (6 atoms, 72 k-points): 5.8 min on 4 vCPUs (AMD EPYC).", "pydefect, finite-size charge corrections, 10 runs: 2 s each on 4 vCPUs, summing to 20 s.", "Its runs, timed or not, include those on the perfect crystal, and any on an element, but not those behind its hull of competing phases."]}}